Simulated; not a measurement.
{"formula": "LaAgSe2", "space_group": "P-42_1m", "property": "electric field gradients and quadrupole couplings", "method": {"name": "r²SCAN+rVV10", "program": "dft", "known_error": "In our tests on 74 crystals, 83 quadrupole couplings of various elements lay typically 10% from the measured ones, and within 25% four times in five, though small ones can be far off."}, "notes": ["The gradients are for atoms at rest. Vzz is the tensor's principal value of largest size. A coupling is the size of eQVzz/h, for the isotope's tabulated quadrupole moment Q (Stone, IAEA, INDC(NDS)-0833, 2021).", "The remaining notes are on the crystal's structure and ground state.", "r²SCAN+rVV10 puts Cu's and Ag's filled d levels too high, so such a compound's gap is typically 0.6 to 1.1 eV too narrow, and can close."], "values": {"sites": {"Ag": {"Vzz_1e21_V_per_m2": 6.23, "asymmetry": 0.0}, "La": {"Vzz_1e21_V_per_m2": 3.61, "asymmetry": 0.21, "Vzz_axis": "at right angles to c", "isotope": "139La", "quadrupole_coupling_size_MHz": 18.0, "highest_NQR_line_MHz": 3.84}, "Se": {"Vzz_1e21_V_per_m2": 13.4, "asymmetry": 0.52}}}, "structure": {"cell": {"a": 6.957, "c": 4.546}, "sites": [["Ag", "2a", 0, 0, 0], ["La", "2c", 0, 0.5, 0.2459], ["Se", "4e", 0.2, 0.7, 0.7503]], "relaxed_in": "r²SCAN+rVV10", "starting_structure": "a calculated one, made by putting other elements into a structure from the Materials Project or the Crystallography Open Database and relaxing it with the learned potential PET-OMat"}, "ground_state": {"method": "r²SCAN+rVV10", "program": "dft", "energy_above_hull_meV_per_atom": 54, "magnetic_order": "none"}, "notes_on_the_results": {"notes": ["The remaining notes are on the crystal's structure and ground state.", "Another structure of this formula, one built by analogy with a form of LaCuSe₂, in space group P2_1/c, lies 53 meV per atom below the crystal."]}, "run_times": {"this_property": ["r²SCAN+rVV10 single point with electric field gradients (8 atoms, 180 k-points): 27 s on 4 vCPUs (AMD EPYC)."]}}